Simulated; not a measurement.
{"formula": "Ca2Ti6O11N2", "space_group": "Cm", "property": "relaxed structure and formation energy", "method": {"name": "r²SCAN", "program": "dft", "known_error": "On oxides and halides in our tests, it missed measured formation enthalpies by 0.07 eV per atom and volumes by 1% on average. Its competing phases and elements may have used any of our builds. Put on one zero, their energies agreed within 0.13 meV per atom in nine of ten, but about one magnetic run in fifty ended in another state."}, "notes": ["A learned potential took the relaxation's first steps, and DFT finished it. No distortion of lower symmetry was looked for, except any that an order of spins or orbitals brings, so the crystal may be unstable against one.", "The hull is built from a list of measured and predicted phases of these elements, in the same method. Most of those were relaxed by a learned potential and then loosely by DFT, which in a few left the potential's cell as it was.", "In our tests the cohesive energies of 22 transition metals missed by 0.4 eV per atom on average, and a compound carries its elements' errors in proportion.", "A label such as Ca1 counts that element's sites, in the structure's order.", "The relaxed crystal is itself among the listed phases, one from the Materials Project.", "The gap in r²SCAN is typically 20 to 30% too narrow, by our tests."], "values": {"formation_energy_eV_per_atom": -3.036, "energy_above_hull_meV_per_atom": 82, "cohesive_energy_eV_per_atom": 6.52, "band_gap_eV": 2.69, "gap_is_direct": false, "least_direct_gap_eV": 2.72, "density_g_per_cm3": 3.68, "volume_Å3_per_atom": 12.27, "magnetic_order": "none", "dimensions_of_bonding": 3, "is_polar": true, "nearest_neighbours_Å": {"Ti–O": 1.76, "Ti–N": 1.8, "Ca–O": 2.44}, "neighbours": {"Ca1": "7 O (4 at 2.44 to 2.56 and 3 at 2.92 to 3.23 Å) and 3 N (2 at 2.60 and 1 at 2.97 Å) [1 more O at 3.49 Å]", "Ca2": "7 O at 2.49 to 2.89 Å", "Ti1 and Ti2": "6 O at 1.76 to 2.24 Å [TiO₆ octahedron, uneven bonds, angles 76 to 106°]", "Ti3": "3 N (1 at 1.81 and 2 at 1.95 Å) and 3 O (1 at 2.08, 1 at 2.12 and 1 at 2.41 Å)", "Ti4 and Ti6": "1 N at 1.80 to 1.85 Å and 5 O (3 at 1.87 to 1.93 and 2 at 2.13 to 2.40 Å)", "Ti5": "6 O (4 at 1.78 to 1.97 and 2 at 2.29 to 2.32 Å) [TiO₆ octahedron, uneven bonds, angles 76 to 107°]", "O1": "3 Ti (2 at 1.93 and 1 at 2.06 Å) and 1 Ca at 2.92 Å", "O2 and O11": "4 Ti at 1.95 to 2.29 Å", "O3": "4 Ti (2 at 1.89, 1 at 2.21 and 1 at 2.41 Å, the nearest two 159° apart) and 1 Ca at 2.89 Å", "O4": "2 Ti at 1.76 and 2.12 Å (157° apart) and 2 Ca at 2.56 Å", "O5": "2 Ti at 1.79 and 1.93 Å (110° apart) and 2 Ca at 3.23 Å", "O6 and O8": "2 Ti (1 at 1.80 to 1.85 and 1 at 2.08 to 2.30 Å) and 2 Ca at 2.49 to 2.55 Å", "O7": "2 Ti at 1.78 and 2.40 Å and 2 Ca at 2.44 Å", "O9": "2 Ti at 1.87 and 1.88 Å (143° apart) and 2 Ca at 2.60 Å", "O10": "4 Ti (2 at 1.93, 1 at 2.23 and 1 at 2.32 Å, the nearest two 150° apart)", "N1": "2 Ti at 1.80 and 1.81 Å (167° apart) and 2 Ca at 2.60 Å", "N2": "3 Ti (1 at 1.85 and 2 at 1.95 Å) and 1 Ca at 2.97 Å"}, "shortest_distances_of_other_pairs_Å": {"Ti–Ti": 3.0, "Ca–Ti": 3.26, "Ca–Ca": 3.72}, "lowest_mixture_of_other_formulas": [{"formula": "CaTi2O5", "space_group": "Pbam", "share_of_atoms": 0.762, "formation_energy_eV_per_atom": -3.408, "structure_is_by_analogy": true}, {"formula": "Ti8N9", "space_group": "P-1", "share_of_atoms": 0.152, "formation_energy_eV_per_atom": -1.872, "structure_is_from": "our own calculations"}, {"formula": "TiO2", "space_group": "I4_1/amd", "share_of_atoms": 0.071, "formation_energy_eV_per_atom": -3.326, "structure_is_from": "the Materials Project"}, {"formula": "N2", "space_group": "Pa-3", "share_of_atoms": 0.015, "formation_energy_eV_per_atom": -0.016, "structure_is_from": "the Materials Project"}], "energy_above_that_mixture_meV_per_atom": 82}, "structure": {"cell": {"a": 14.866, "b": 3.724, "c": 9.449, "beta": 99.84}, "sites": [["Ca", "2a", 0, 0, 0], ["Ca", "2a", 0.0845, 0, 0.5439], ["Ti", "2a", 0.3082, 0, 0.0567], ["Ti", "2a", 0.3652, 0, 0.3818], ["Ti", "2a", 0.4203, 0, 0.7233], ["Ti", "2a", 0.6567, 0, 0.8847], ["Ti", "2a", 0.6896, 0, 0.2466], ["Ti", "2a", 0.7723, 0, 0.5852], ["O", "2a", 0.1827, 0, 0.925], ["O", "2a", 0.2325, 0, 0.242], ["O", "2a", 0.28, 0, 0.5523], ["O", "2a", 0.3824, 0, 0.9298], ["O", "2a", 0.4084, 0, 0.2163], ["O", "2a", 0.4658, 0, 0.5273], ["O", "2a", 0.5949, 0, 0.103], ["O", "2a", 0.6438, 0, 0.4112], ["O", "2a", 0.6786, 0, 0.6941], ["O", "2a", 0.7757, 0, 0.0641], ["O", "2a", 0.8292, 0, 0.3935], ["N", "2a", 0.5352, 0, 0.8248], ["N", "2a", 0.8809, 0, 0.714]], "relaxed_in": "r²SCAN", "before_relaxation": {"source": "a calculated one from the Alexandria database", "space_group": "Cm", "cell": {"a": 15.005, "b": 3.747, "c": 9.606, "beta": 100.42}, "sites": [["Ca", "2a", 0, 0, 0], ["Ca", "2a", 0.0825, 0, 0.5397], ["Ti", "2a", 0.3066, 0, 0.0605], ["Ti", "2a", 0.3611, 0, 0.3858], ["Ti", "2a", 0.4192, 0, 0.7258], ["Ti", "2a", 0.6564, 0, 0.8829], ["Ti", "2a", 0.6849, 0, 0.2498], ["Ti", "2a", 0.7704, 0, 0.5889], ["O", "2a", 0.1803, 0, 0.9268], ["O", "2a", 0.2286, 0, 0.2464], ["O", "2a", 0.2758, 0, 0.5562], ["O", "2a", 0.3808, 0, 0.9357], ["O", "2a", 0.4046, 0, 0.2232], ["O", "2a", 0.4626, 0, 0.5329], ["O", "2a", 0.5887, 0, 0.1103], ["O", "2a", 0.6391, 0, 0.4131], ["O", "2a", 0.6752, 0, 0.6946], ["O", "2a", 0.772, 0, 0.0659], ["O", "2a", 0.8263, 0, 0.4002], ["N", "2a", 0.5336, 0, 0.8297], ["N", "2a", 0.8785, 0, 0.7191]]}}, "notes_on_the_results": {"notes": ["Through its 7 O and 3 N, Ca1 shares faces with 2 Ca and 4 Ti, edges with 2 Ti, and corners with 6 Ti. Through its 7 O, Ca2 shares faces with 2 Ca and 2 Ti, and corners with 10 Ti. Through its 3 to 6 O and 0 to 3 N, each Ti shares faces with 0 to 2 Ca, edges with 0 to 2 Ca and 3 to 6 Ti, and corners with 1 to 5 Ca and 2 to 4 Ti (Ti–O/N–Ti 142 to 167°).", "The formation energy is relative to fcc Ca, ω-Ti (lower in r²SCAN than its usual form), O₂ molecules and N₂ molecules.", "Another structure of this formula, one from the Materials Project in space group Cm too but with its atoms arranged differently, lies 13 meV per atom below the crystal. That structure has a formation energy of −3.050 eV per atom and 12.2 Å³ per atom, and is listed with 21 atoms in its primitive cell. On its own mesh of k-points, that structure's gap is 2.1 eV in r²SCAN.", "The TiO₂ in the mixture lies 14 meV per atom below its usual form, which is in space group P4_2/mnm (COD 9001681).", "No moments survive from a start with parallel spins.", "The band gap is indirect, from Γ to the zone-boundary point k = (0, 0, 0.5). The least direct gap lies at Γ. Here k is in the reciprocal axes of the conventional cell."]}, "run_times": {"relaxation_and_ground_state": ["The learned potential PET-MAD, first guess at the structure, which DFT may not use (21 atoms): 17 s on 4 vCPUs (AMD EPYC).", "r²SCAN single point (21 atoms, 48 k-points, spin-polarised): 30 s on 4 vCPUs (Intel Xeon).", "r²SCAN single point (21 atoms, 144 k-points): 13 s on 16 vCPUs (Intel Xeon).", "r²SCAN relaxation (21 atoms, 48 k-points, 7 steps): 14 s on 16 vCPUs (Intel Xeon).", "r²SCAN single point with band energies (21 atoms, 48 k-points, bands at 89 k-points): 45 s on 16 vCPUs (Intel Xeon).", "r²SCAN single point with band energies (21 atoms, 48 k-points, bands at 21 k-points): 57 s on 4 vCPUs (Intel Xeon).", "Together these used 26 vCPU-minutes."]}}